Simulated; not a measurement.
{"subject": "Diffusion of one W adatom on bare InAs(110)", "series": ["Adatoms on bare InAs(110), in which the adatom changes", "W adatoms on bare faces of compounds and semiconductors, in which the substrate changes"], "substrate": "The cell has In₃₀As₃₀ and one adatom, in 12.90 × 12.16 Å at 90°, and is 24.6 Å high. The slab was cut from the bulk crystal, with 5 atomic layers and a bare, relaxed back. The lowest 2 are held. Its lattice constants are r²SCAN+rVV10's. The clean slab was relaxed in each semilocal method, also from one random shake, which found nothing lower by over 0.02 eV.", "method": {"r²SCAN+rVV10": "Plane-wave PAW in the DFT code, with a cutoff of 450 eV (the middle of a smooth one), 2 × 2 k-points shifted off Γ, Gaussian smearing of 0.01 eV extrapolated to zero, and a dipole correction. Spin is collinear, with a free moment. Each site and saddle is converged to 0.03 eV/Å on DFT's own forces, and each saddle's DFT curvature along its path is negative or nearly zero, unless a doubt says otherwise. Forces had an SCF tolerance of 1e-6 eV an atom, which is looser than the default. Each energy had the default, and the program's search for lower electronic states.", "rev-vdW-DF2": "Converged in the same way in the same cell, with a cutoff of 420 eV. Its points began at r²SCAN+rVV10's, and it had no search of its own for other sites or paths.", "PBEsol": "Converged in the same way in the same cell, with a cutoff of 420 eV. Its points began at r²SCAN+rVV10's, and it had no search of its own for other sites or paths.", "HSE06+D3(BJ)": "Single points on r²SCAN+rVV10's structures, at 420 eV, with the search for lower electronic states. D3 has its published weights, under which its coefficients can jump along a path, so the barriers are HSE06's without it. Only each route's highest saddle was repeated.", "search": "The learned potential PET-MAD-S v1.6.0 and then PET-OMat-S v1.0.0, corrected to this case's 13 r²SCAN+rVV10 points, proposed the structures. From 16 unlike places it found 0 sites and traced 0 paths between sites. Exchange with the surface's atoms isn't covered. Every energy here is DFT's, but which sites a saddle joins, and the stability of each point in other directions, rest on that corrected potential. Routes that stop at a minimum beneath the surface weren't sought.", "left_out": "The energies have no zero-point or thermal part, and no spin–orbit coupling. The cell is neutral, and the surface has no defects but those named."}, "known_errors": ["Against 87 measured barriers on flat faces, mostly of metals, r²SCAN+rVV10's median error is 26% (0.08 eV), more often too high than too low, which misses our mark of 20%. Between cases that share an adatom or a substrate and differ by over 0.1 eV, it has the right order in 169 of 186 pairs, with a mean error of 47% of the mean difference. The measurements have errors too, and those of different laboratories sometimes differ severalfold. Only 9 of them aren't on metals (Ge(001), Si(001), TiO2(110), graphene), and there the median error is 31% (0.09 eV), or 26% in PBEsol.", "Against 26 measured adsorption energies of metal atoms, nearly all on metals, r²SCAN+rVV10's median error is 26% (0.53 eV; always guessing the measured median gives 15%), and it binds too strongly in 21. That misses our mark of 10%.", "A harder search from other starts, begun on another potential, was made for 19 random cases of this sort (4 slower ones, on the less symmetric faces above all, had not ended, and may do worse). It changed 1 of 18 barriers by over 0.03 eV (+0.12 eV), and 3 more had a value in only one of the searches. Rearranged structures are only met by chance, and it met one over 0.1 eV below the usual search's lowest in 4 of those cases. In one its lowest site was 0.1 eV (3%) lower.", "Thicker or wider slabs of this sort weren't tried with an adatom."], "meanings": "An adsorption energy is from the clean slab and the free atom, and is negative where the atom binds. A barrier for hopping is the highest saddle on the lowest route that was found from the adatom's lowest site to a copy of it, less that site's energy. A structure counts as rearranged, and not as a site, if an atom of the slab has left its place, or if the adatom lies over 2 Å below where it would touch the slab from above (by covalent radii).", "energies_eV": {"adsorption energy in the rearranged structure": {"r²SCAN+rVV10": -4.79, "rev-vdW-DF2": -5.582, "PBEsol": -5.948, "HSE06+D3(BJ)": -4.843}}, "not_found": ["r²SCAN+rVV10 has no barrier for hopping in the easiest direction, as the starts that were followed sank or reacted on the learned potential. That is no proof that DFT has no site on the surface."], "agreement_between_methods": ["They agree on the sign of each energy that more than one of them gives."], "sites_and_saddles_in_r²SCAN+rVV10": {"rearranged structure": {"place": "beneath the surface", "nearest_neighbours_A": "1 As at 2.25, 2 In at 2.63, 2 As at 2.74, 1 In at 2.80", "height_over_the_clean_slab's_outermost_atom_A": -1.18, "most_displaced_atom_of_the_slab": "As, by 2.00 Å, with its neighbours 1 W at 2.25 Å", "adatom's_Bader_charge_e": 0.49, "adatom's_Hirshfeld_moment_muB": 0.0, "highest_filled_and_lowest_empty_level_at_the_sampled_k_points_from_the_vacuum_eV": {"r²SCAN+rVV10": [-4.98, -3.71], "HSE06+D3(BJ)": [-5.12, -3.5]}, "atoms_around_the_adatom_A": "W 0.00 0.00 0.00; As 0.00 -0.07 2.25; In -2.43 0.83 0.55; In 2.43 0.83 0.55; As -1.88 -1.59 -1.19; As 1.88 -1.59 -1.19; In 0.00 2.63 -0.97; In 0.00 -3.44 -1.32; As 0.00 1.46 -3.41; In -2.11 -0.12 -3.37; In 2.12 -0.12 -3.37"}}, "clean_surface": {"band_edges_on_a_Γ_centred_2x2_mesh_from_the_vacuum_eV": {"r²SCAN+rVV10": [-5.1, -4.14], "HSE06+D3(BJ)": [-5.23, -3.97]}, "the_same_at_the_k_points_of_the_adatom's_runs,_which_can_miss_the_edges": {"r²SCAN+rVV10": [-5.4, -3.71], "HSE06+D3(BJ)": [-5.54, -3.54]}}, "free_atom": {"moment_muB": {"r²SCAN+rVV10": 6.0, "rev-vdW-DF2": 6.0, "PBEsol": 6.0, "HSE06+D3(BJ)": 6.0}, "note": "Each is that method's lowest state, while the real atom has 4 unpaired electrons (by ASE's table)."}, "run_times": ["r²SCAN+rVV10 relaxation of a clean slab (60 atoms): 108 s on 16 vCPUs (AMD EPYC).", "search for sites and paths on the learned potential PET-MAD-S v1.6.0 (61 atoms): 279 s on 8 vCPUs (AMD EPYC).", "r²SCAN+rVV10 single points that steer the search in the DFT code, 5 runs (61 atoms): 229 to 614 s each on 16 vCPUs (AMD EPYC, Intel Xeon).", "search for sites and paths on the learned potential PET-OMat-S v1.0.0, corrected to the DFT points so far, 3 runs (61 atoms): 51 to 154 s each on 8 vCPUs (AMD EPYC, Intel Xeon).", "r²SCAN+rVV10 points that settle a minimum, and its search for lower states, in the DFT code (61 atoms): 860 s on 16 vCPUs (Intel Xeon).", "r²SCAN+rVV10 single point of a clean slab, with the search for lower states, in the DFT code (60 atoms): 151 s on 16 vCPUs (AMD EPYC).", "r²SCAN+rVV10 states of a free atom in the DFT code (1 atoms): 31 s on 8 vCPUs (AMD EPYC).", "r²SCAN+rVV10 single point of a clean slab, for its band edges, in the DFT code (60 atoms): 16 s on one H200.", "rev-vdW-DF2 relaxation of a clean slab, 2 runs (60 atoms): 60 to 90 s each on 16 vCPUs (AMD EPYC).", "rev-vdW-DF2 single point of a clean slab, with the search for lower states, in the DFT code (60 atoms): 99 s on 16 vCPUs (AMD EPYC).", "rev-vdW-DF2 states of a free atom in the DFT code (1 atoms): 30 s on 8 vCPUs (AMD EPYC).", "rev-vdW-DF2 points that settle a minimum, and its search for lower states, in the DFT code (61 atoms): 189 s on 16 vCPUs (AMD EPYC).", "PBEsol relaxation of a clean slab, 2 runs (60 atoms): 11 to 75 s each on 16 vCPUs (AMD EPYC).", "PBEsol single point of a clean slab, with the search for lower states, in the DFT code (60 atoms): 97 s on 16 vCPUs (AMD EPYC).", "PBEsol states of a free atom in the DFT code (1 atoms): 13 s on 8 vCPUs (AMD EPYC).", "PBEsol points that settle a minimum, and its search for lower states, in the DFT code (61 atoms): 933 s on 16 vCPUs (Intel Xeon).", "HSE06+D3(BJ) single point of a clean slab, with the search for lower states, in the DFT code (60 atoms): 39 s on one H200.", "HSE06+D3(BJ) states of a free atom in the DFT code (1 atoms): 27 s on 8 vCPUs (AMD EPYC).", "HSE06+D3(BJ) single point of a clean slab, for its band edges, in the DFT code (60 atoms): 11 s on one H200.", "HSE06+D3(BJ) single points, with the search for lower states, in the DFT code (61 atoms): 39 s on one H100."]}